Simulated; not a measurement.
{"formula": "CrMoSiO6", "space_group": "P4_2nm", "property": "effective masses", "method": {"name": "r²SCAN+U without spin–orbit coupling or phonons, as the bare bands' conductivity masses, averaged over each edge's carriers at 300 K", "program": "The DFT code and BoltzTraP2 26.3.1", "known_error": "We have no test on magnets, whose masses depend strongly on the functional and the U."}, "notes": ["A carrier's mass is the harmonic mean over directions.", "The distance to the next band is the least at one k-point, among the states within 0.1 eV of the edge.", "The moments are held in their order, which a real crystal may have lost at 300 K. Another order, even of nearly the same energy, can halve or double a heavy mass.", "Values are capped at 50 mₑ. A heavier mass is only rough, and the interpolation's noise can make it far too light.", "These masses can depend strongly on the U, and with the same U two codes differed by a quarter in one of our tests. Real carriers in such a crystal may hop as small polarons, which are left out.", "Coordinates of k are in the reciprocal axes of the conventional cell.", "The remaining notes are on the crystal's structure and ground state.", "The gap in r²SCAN+U may be too narrow, but a U on Mo or W can also open a gap in a crystal that is really a metal.", "r²SCAN+U can choose the wrong magnetic order, or give one to a crystal that really has none."], "caution": "Some of these results are doubtful; see the notes after them.", "values": {"electron_mass_mₑ": 2.5, "electron_masses_by_direction_mₑ": {"in the ab plane": 1.7, "along c": 36}, "electron_density_of_states_mass_mₑ": 3.0, "effective_density_of_conduction_states_at_300_K_per_cm3": 1.3e+20, "conduction_bottom_at": "M", "distance_to_the_next_conduction_band_of_its_spin_eV": 0.51, "hole_mass_mₑ": 2.8, "hole_masses_by_direction_mₑ": {"in the ab plane": 1.9, "along c": "over 50"}, "hole_density_of_states_mass_mₑ": 4.0, "effective_density_of_valence_states_at_300_K_per_cm3": 2e+20, "valence_top_at": "M", "distance_to_the_next_valence_band_of_its_spin_eV": 0.43}, "structure": {"cell": {"a": 4.44, "c": 8.721}, "sites": [["Cr", "2a", 0, 0, 0], ["Mo", "2a", 0, 0, 0.3297], ["Si", "2a", 0, 0, 0.6632], ["O", "4c", 0.1881, 0.1881, 0.5087], ["O", "4c", 0.1908, 0.1908, 0.816], ["O", "4c", 0.2159, 0.2159, 0.1623]], "relaxed_in": "r²SCAN+U (U = 1 eV on Cr and 2.7 eV on Mo)", "starting_structure": "a calculated one from the Alexandria database"}, "ground_state": {"method": "r²SCAN+U", "program": "dft", "energy_above_hull_meV_per_atom": 70, "magnetic_order": "antiferromagnetic"}, "notes_on_the_results": {"notes": ["Holes, whose edge lies at M: 1.87 mₑ in the ab plane and 51 along c, with a harmonic mean of 2.76. Their density-of-states mass, with all bands and valleys, is 3.98 mₑ. At the edge's own wavevector, the next band of its spin lies 0.71 eV lower. Among the states within 0.1 eV of the edge, that vertical distance falls to about 0.43 eV.", "HSE06 puts the valence top near k = (0.2, 0.2, 0.33), so the holes' masses may differ from these."]}, "run_times": {"this_property": ["r²SCAN+U single point with band energies, 5 runs (18 atoms, 216 k-points, spin-polarised): from 22 s (bands at 64 k-points) to 50 s (bands at 320 k-points) on 16 vCPUs (AMD EPYC), summing to 3.2 min.", "BoltzTraP2, band interpolation and Boltzmann transport (18 atoms, 10 bands, 399 irreducible k-points): 7 s on 4 vCPUs (Intel Xeon).", "Together these used 52 vCPU-minutes."]}}